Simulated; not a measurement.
{"material": "Pb on 3C-SiC(001)", "family": "contacts to silicon carbide", "design": {"semiconductor": "3C-SiC", "face": "(001)", "contact": "Pb"}, "name": "Pb on 3C-SiC(001)", "semiconductor": "3C-SiC", "semiconductor_face": "(001)", "contact": "Pb", "contact_structure": "fcc", "contact_space_group": "Fm-3m", "spin": "none, so any magnetic order is left out", "terminating_element": null, "segregated_element": null, "method": "Periodic cells of alternating semiconductor and contact, each with two interfaces and its own orientation of the contact, which takes the strain. The learned potential PET-MAD chose each cell's endings and arrangement. Our DFT code then relaxed all but the semiconductor's middle in r²SCAN (PAW, 480 eV). A barrier joins r²SCAN's Fermi level to the bulk's HSE06 band edges through the electrostatic potential in that middle, with spin–orbit coupling in the valence edge. It and the interface energy are means of the cell's two interfaces. The interface energy is against the bulk semiconductor and the strained contact, whose strain energy is the learned potential's, at the chemical potentials given, which are in the middle of any range that is left free, and against the pure element for any added atoms. That with no reservoir has each cell at the potentials that favour it least, of those that the two crystals allow. A relaxation has settled once its forces are under 0.12 eV/Å and the next step promises under 0.03 eV, or once they are under 0.35 eV/Å and two steps have gained under 0.03 eV.", "check_against_measurements": {"summary": "This method failed its comparison with measurements on such contacts. Against 8 published barriers of cleanly laid or reacted contacts on bare 6H-SiC, it was 0.39 eV off (root mean square), and 0.18 eV too high on average. Seven more, on oxygen-covered 3C-SiC, were 0.71 eV too low. Over all 15, the difference between two contacts was 0.51 eV off, which is worse than the 0.41 eV of predicting none, and had the right sign in only 12 of 23 pairs that differ by 0.2 eV or more. Most compounds, and interface energies, are unchecked. The calculated gaps are 0.11 to 0.14 eV under the measured ones in Hara's thesis (Kyoto University). So these values are this method's, and aren't known to be a real contact's.", "properties": {}}, "notes": ["every interface is clean and at 0 K; the search lets the outer 3 to 4 Å of each crystal mix, which for a reactive metal can take up most or all of the contact, as that may be only 11 Å thick", "the search is short and can miss the lowest arrangement, and the barriers have no image lowering or band bending", "the k-mesh is shifted to leave out the zone's centre, so states at a band's very edge aren't sampled; a negative barrier means that the Fermi level lies in the band, and its size is rough", "VASP supplied the band edges' small steps from the k-mesh to the true extrema, and the spin–orbit shift"], "electron_barrier_eV": 0.52, "hole_barrier_eV": 1.7, "hse06_band_gap_eV": 2.22, "interface_energy_J_per_m2": 1.9, "interface_energy_with_no_reservoir_J_per_m2": 2.2, "values_are": "means over the cells", "cells_without_a_result": 0, "barrier_standard_error_eV": 0.14, "barrier_standard_error_is": "from the 0.27 eV by which such a contact's cells usually scatter", "chemical_potentials_against_the_elements_eV": {"Si": -0.36, "C": -0.36, "Pb": 0.0}, "cells": [{"contact_face": "(111)", "contact_strains_percent": [0.6, -0.4], "area_angstrom2": 75.8, "formula": "C72Pb32Si80", "electron_barrier_eV": 0.4, "hole_barrier_eV": 1.82, "interface_energy_J_per_m2": 1.82, "rough_electron_barriers_at_the_semiconductors_upper_and_lower_faces_from_the_field_in_its_middle_eV": [0.18, 0.61], "k_mesh": [4, 2, 1], "largest_force_eV_per_angstrom": 0.06, "relaxation_settled": true, "thickest_mixed_layer_angstrom": 0.0, "contact_atoms": 32, "contact_atoms_over_3.6_angstrom_from_the_semiconductors": 21, "structure_from_the_learned_potential": {"lattice_angstrom": [[-6.157, 0.0, 0.0], [-3.079, -12.314, 0.0], [-0.794, 3.389, 36.116]], "species": ["Pb", "Pb", "Pb", "Pb", "Pb", "Pb", "Pb", "Pb", "Pb", "Pb", "Pb", "Pb", "Si", "Si", "Si", "Si", "Si", "Si", "Si", "Si", "C", "C", "C", "C", "C", "C", "C", "C", "Si", "Si", "Si", "Si", "Si", "Si", "Si", "Si", "C", "C", "C", "C", "C", "C", "C", "C", "Si", "Si", "Si", "Si", "Si", "Si", "Si", "Si", "C", "C", "C", "C", "C", "C", "C", "C", "Si", "Si", "Si", "Si", "Si", "Si", "Si", "Si", "C", "C", "C", "C", "C", "C", "C", "C", "Si", "Si", "Si", "Si", "Si", "Si", "Si", "Si", "C", "C", "C", "C", "C", "C", "C", "C", "Si", "Si", "Si", "Si", "Si", "Si", "Si", "Si", "C", "C", "C", "C", "C", "C", "C", "C", "Si", "Si", "Si", "Si", "Si", "Si", "Si", "Si", "C", "C", "C", "C", "C", "C", "C", "C", "Si", "Si", "Si", "Si", "Si", "Si", "Si", "Si", "C", "C", "C", "C", "C", "C", "C", "C", "Si", "Si", "Si", "Si", "Si", "Si", "Si", "Si", "C", "C", "C", "C", "C", "C", "C", "C", "Si", "Si", "Si", "Si", "Si", "Si", "Si", "Si", "Pb", "Pb", "Pb", "Pb", "Pb", "Pb", "Pb", "Pb", "Pb", "Pb", "Pb", "Pb", "Pb", "Pb", "Pb", "Pb", "Pb", "Pb", "Pb", "Pb"], "cartesian_positions_angstrom": [[-6.151, -6.209, -15.346], [-3.076, -8.1, -15.78], [-3.108, -11.479, -15.493], [-0.063, -2.672, -15.273], [-6.154, -9.724, -15.569], [-3.134, -0.902, -15.56], [-3.057, -4.353, -15.622], [-3.071, -6.424, -13.007], [-6.157, -8.114, -12.509], [-6.166, -1.352, -12.338], [-3.08, -10.521, -12.427], [-6.156, -4.586, -12.419], [-1.858, -4.612, -10.323], [-4.302, -4.612, -10.322], [-4.928, -10.761, -10.332], [-1.865, -1.528, -10.318], [-4.299, -1.529, -10.319], [-7.389, -10.762, -10.328], [-4.319, -7.705, -10.321], [-7.999, -7.704, -10.323], [-4.644, -12.3, -9.261], [-7.673, -12.303, -9.261], [-1.564, -3.073, -9.263], [-4.596, -3.075, -9.263], [-4.602, -6.156, -9.268], [-1.556, -6.156, -9.268], [-4.623, -9.234, -9.248], [-7.694, -9.233, -9.248], [-6.158, -3.073, -8.216], [-6.158, 0.002, -8.215], [-6.157, -6.147, -8.212], [-3.08, -9.265, -8.169], [-6.158, -9.198, -8.164], [-6.158, -12.297, -8.132], [-3.078, -3.078, -8.132], [-3.078, -6.166, -8.14], [-6.158, -1.537, -7.111], [-6.158, -4.61, -7.111], [-3.08, -10.793, -7.086], [-6.158, -7.669, -7.086], [-3.078, -7.714, -7.079], [-6.158, -10.748, -7.072], [-3.079, -1.531, -7.063], [-3.079, -4.622, -7.065], [-1.53, -1.537, -5.991], [-4.628, -1.537, -5.991], [-4.628, -4.617, -5.991], [-7.7, -10.773, -5.987], [-1.53, -4.616, -5.991], [-4.616, -10.774, -5.987], [-7.695, -7.693, -5.987], [-4.62, -7.694, -5.988], [-7.697, -9.234, -4.901], [-1.538, -6.154, -4.901], [-1.535, -3.077, -4.903], [-4.618, -9.234, -4.901], [-4.62, -6.155, -4.901], [-4.622, -3.077, -4.903], [-4.62, 0.001, -4.901], [-1.538, 0.001, -4.901], [-6.157, -12.314, -3.81], [-6.157, -9.236, -3.81], [-6.157, -6.157, -3.81], [-3.079, -12.314, -3.81], [-3.079, -9.236, -3.81], [-3.079, -6.157, -3.81], [-3.079, -3.079, -3.81], [-6.157, -3.079, -3.81], [-6.157, -10.775, -2.721], [-6.157, -7.696, -2.721], [-6.157, -4.618, -2.721], [-3.079, -10.775, -2.721], [-3.079, -7.696, -2.721], [-3.079, -4.618, -2.721], [-3.079, -1.539, -2.721], [-6.157, -1.539, -2.721], [-1.539, -1.539, -1.633], [-4.618, -10.775, -1.633], [-4.618, -7.696, -1.633], [-4.618, -1.539, -1.633], [-7.696, -10.775, -1.633], [-7.696, -7.696, -1.633], [-1.539, -4.618, -1.633], [-4.618, -4.618, -1.633], [-1.539, 0.0, -0.544], [-4.618, -9.236, -0.544], [-4.618, -6.157, -0.544], [-4.618, 0.0, -0.544], [-7.696, -9.236, -0.544], [-1.539, -6.157, -0.544], [-1.539, -3.079, -0.544], [-4.618, -3.079, -0.544], [-6.157, -3.079, 0.544], [-3.079, -12.314, 0.544], [-3.079, -9.236, 0.544], [-3.079, -3.079, 0.544], [-6.157, -12.314, 0.544], [-6.157, -9.236, 0.544], [-6.157, -6.157, 0.544], [-3.079, -6.157, 0.544], [-6.157, -1.539, 1.633], [-3.079, -10.775, 1.633], [-3.079, -7.696, 1.633], [-3.079, -1.539, 1.633], [-6.157, -10.775, 1.633], [-6.157, -7.696, 1.633], [-6.157, -4.618, 1.633], [-3.079, -4.618, 1.633], [-4.618, -4.618, 2.721], [-4.618, -1.539, 2.721], [-7.696, -10.775, 2.721], [-1.539, -4.618, 2.721], [-1.539, -1.539, 2.721], [-4.618, -10.775, 2.721], [-4.618, -7.696, 2.721], [-7.696, -7.696, 2.721], [-4.618, -3.079, 3.81], [-7.696, -12.314, 3.81], [-7.696, -9.236, 3.81], [-1.539, -3.079, 3.81], [-4.618, -12.314, 3.81], [-4.618, -9.236, 3.81], [-4.618, -6.157, 3.81], [-1.539, -6.157, 3.81], [-3.078, -6.17, 4.895], [-3.078, -3.069, 4.894], [-6.157, -12.321, 4.901], [-6.157, -6.17, 4.893], [-6.157, -3.069, 4.893], [-3.078, -12.32, 4.9], [-3.078, -9.232, 4.901], [-6.157, -9.232, 4.9], [-6.157, -4.62, 5.954], [-3.078, -4.62, 5.957], [-6.157, -10.776, 5.986], [-3.078, -10.777, 5.986], [-6.156, -7.703, 6.013], [-3.078, -1.537, 6.015], [-3.078, -7.703, 6.016], [-6.157, -1.536, 6.013], [-4.62, -4.621, 7.023], [-1.536, -4.621, 7.023], [-7.696, -10.778, 7.068], [-4.618, -10.778, 7.068], [-1.537, -1.545, 7.116], [-4.618, -7.697, 7.117], [-7.693, -7.698, 7.117], [-4.619, -1.545, 7.116], [-4.62, -6.134, 8.152], [-1.535, -6.135, 8.152], [-1.534, -3.108, 8.154], [-4.621, -3.108, 8.153], [-4.617, -12.306, 8.191], [-7.694, -9.252, 8.193], [-7.699, -12.305, 8.191], [-4.618, -9.251, 8.193], [-6.156, -3.411, 9.205], [-3.078, -3.408, 9.193], [-6.157, -5.843, 9.208], [-3.078, -5.835, 9.194], [-6.156, -9.494, 9.265], [-3.077, -9.491, 9.255], [-3.08, -12.062, 9.265], [-6.158, -12.082, 9.256], [-6.175, -1.682, 11.362], [-6.177, -7.552, 11.369], [-3.1, -7.4, 11.423], [-3.098, -1.834, 11.422], [-3.017, -10.649, 11.917], [-6.096, -10.897, 11.9], [-2.843, -6.299, 14.715], [-2.898, -2.846, 14.782], [-6.004, -1.123, 14.743], [-5.992, -8.147, 14.79], [-5.902, -4.628, 14.746], [-6.037, -11.74, 15.154], [-2.909, -9.757, 15.108], [-4.888, -6.391, 17.528], [-1.735, -4.622, 17.584], [-4.878, -2.877, 17.627], [-5.002, -9.898, 17.779], [-7.96, -8.079, 17.736], [-1.819, -1.183, 17.734], [-8.102, -11.645, 17.785]]}, "structure_relaxed_in_r2scan": {"lattice_angstrom": [[-6.157, 0.0, 0.0], [-3.079, -12.314, 0.0], [-0.905, 3.489, 35.97]], "species": ["Pb", "Pb", "Pb", "Pb", "Pb", "Pb", "Pb", "Pb", "Pb", "Pb", "Pb", "Pb", "Si", "Si", "Si", "Si", "Si", "Si", "Si", "Si", "C", "C", "C", "C", "C", "C", "C", "C", "Si", "Si", "Si", "Si", "Si", "Si", "Si", "Si", "C", "C", "C", "C", "C", "C", "C", "C", "Si", "Si", "Si", "Si", "Si", "Si", "Si", "Si", "C", "C", "C", "C", "C", "C", "C", "C", "Si", "Si", "Si", "Si", "Si", "Si", "Si", "Si", "C", "C", "C", "C", "C", "C", "C", "C", "Si", "Si", "Si", "Si", "Si", "Si", "Si", "Si", "C", "C", "C", "C", "C", "C", "C", "C", "Si", "Si", "Si", "Si", "Si", "Si", "Si", "Si", "C", "C", "C", "C", "C", "C", "C", "C", "Si", "Si", "Si", "Si", "Si", "Si", "Si", "Si", "C", "C", "C", "C", "C", "C", "C", "C", "Si", "Si", "Si", "Si", "Si", "Si", "Si", "Si", "C", "C", "C", "C", "C", "C", "C", "C", "Si", "Si", "Si", "Si", "Si", "Si", "Si", "Si", "C", "C", "C", "C", "C", "C", "C", "C", "Si", "Si", "Si", "Si", "Si", "Si", "Si", "Si", "Pb", "Pb", "Pb", "Pb", "Pb", "Pb", "Pb", "Pb", "Pb", "Pb", "Pb", "Pb", "Pb", "Pb", "Pb", "Pb", "Pb", "Pb", "Pb", "Pb"], "cartesian_positions_angstrom": [[-6.111, -6.201, -15.275], [-3.105, -8.162, -15.792], [-3.142, -11.547, -15.396], [-0.014, -2.79, -15.19], [-6.166, -9.788, -15.573], [-3.148, -0.978, -15.563], [-3.005, -4.592, -15.697], [-3.067, -6.494, -12.976], [-6.171, -8.055, -12.481], [-6.154, -1.314, -12.343], [-3.073, -10.47, -12.398], [-6.151, -4.64, -12.372], [-1.841, -4.611, -10.323], [-4.312, -4.612, -10.323], [-4.913, -10.76, -10.35], [-1.846, -1.533, -10.352], [-4.305, -1.533, -10.35], [-7.401, -10.767, -10.348], [-4.35, -7.702, -10.31], [-7.978, -7.707, -10.312], [-4.639, -12.306, -9.277], [-7.674, -12.309, -9.274], [-1.561, -3.071, -9.267], [-4.595, -3.072, -9.269], [-4.604, -6.153, -9.266], [-1.558, -6.156, -9.268], [-4.626, -9.235, -9.249], [-7.697, -9.239, -9.25], [-6.157, -3.071, -8.218], [-6.157, -0.004, -8.225], [-6.159, -6.145, -8.204], [-3.082, -9.273, -8.167], [-6.161, -9.196, -8.161], [-6.156, -12.3, -8.147], [-3.078, -3.074, -8.137], [-3.08, -6.166, -8.134], [-6.157, -1.537, -7.11], [-6.158, -4.609, -7.107], [-3.08, -10.799, -7.086], [-6.159, -7.669, -7.08], [-3.08, -7.716, -7.075], [-6.158, -10.754, -7.075], [-3.078, -1.53, -7.064], [-3.079, -4.62, -7.062], [-1.529, -1.536, -5.994], [-4.628, -1.536, -5.995], [-4.628, -4.615, -5.991], [-7.699, -10.775, -5.99], [-1.53, -4.614, -5.991], [-4.617, -10.775, -5.991], [-7.696, -7.693, -5.986], [-4.62, -7.694, -5.987], [-7.697, -9.235, -4.901], [-1.538, -6.154, -4.9], [-1.535, -3.076, -4.902], [-4.618, -9.235, -4.901], [-4.62, -6.154, -4.9], [-4.622, -3.076, -4.903], [-4.62, 0.001, -4.9], [-1.538, 0.001, -4.9], [-6.157, -12.314, -3.81], [-6.157, -9.236, -3.81], [-6.157, -6.157, -3.81], [-3.079, -12.314, -3.81], [-3.079, -9.236, -3.81], [-3.079, -6.157, -3.81], [-3.079, -3.079, -3.81], [-6.157, -3.079, -3.81], [-6.157, -10.775, -2.721], [-6.157, -7.696, -2.721], [-6.157, -4.618, -2.721], [-3.079, -10.775, -2.721], [-3.079, -7.696, -2.721], [-3.079, -4.618, -2.721], [-3.079, -1.539, -2.721], [-6.157, -1.539, -2.721], [-1.539, -1.539, -1.633], [-4.618, -10.775, -1.633], [-4.618, -7.696, -1.633], [-4.618, -1.539, -1.633], [-7.696, -10.775, -1.633], [-7.696, -7.696, -1.633], [-1.539, -4.618, -1.633], [-4.618, -4.618, -1.633], [-1.539, 0.0, -0.544], [-4.618, -9.236, -0.544], [-4.618, -6.157, -0.544], [-4.618, 0.0, -0.544], [-7.696, -9.236, -0.544], [-1.539, -6.157, -0.544], [-1.539, -3.079, -0.544], [-4.618, -3.079, -0.544], [-6.157, -3.079, 0.544], [-3.079, -12.314, 0.544], [-3.079, -9.236, 0.544], [-3.079, -3.079, 0.544], [-6.157, -12.314, 0.544], [-6.157, -9.236, 0.544], [-6.157, -6.157, 0.544], [-3.079, -6.157, 0.544], [-6.157, -1.539, 1.633], [-3.079, -10.775, 1.633], [-3.079, -7.696, 1.633], [-3.079, -1.539, 1.633], [-6.157, -10.775, 1.633], [-6.157, -7.696, 1.633], [-6.157, -4.618, 1.633], [-3.079, -4.618, 1.633], [-4.618, -4.618, 2.721], [-4.618, -1.539, 2.721], [-7.696, -10.775, 2.721], [-1.539, -4.618, 2.721], [-1.539, -1.539, 2.721], [-4.618, -10.775, 2.721], [-4.618, -7.696, 2.721], [-7.696, -7.696, 2.721], [-4.618, -3.079, 3.81], [-7.696, -12.314, 3.81], [-7.696, -9.236, 3.81], [-1.539, -3.079, 3.81], [-4.618, -12.314, 3.81], [-4.618, -9.236, 3.81], [-4.618, -6.157, 3.81], [-1.539, -6.157, 3.81], [-3.078, -6.166, 4.9], [-3.078, -3.07, 4.9], [-6.157, -12.321, 4.904], [-6.157, -6.165, 4.9], [-6.157, -3.07, 4.9], [-3.078, -12.321, 4.904], [-3.078, -9.229, 4.904], [-6.157, -9.229, 4.904], [-6.157, -4.618, 5.961], [-3.079, -4.617, 5.962], [-6.155, -10.775, 5.98], [-3.077, -10.775, 5.979], [-6.156, -7.7, 6.016], [-3.077, -1.536, 6.018], [-3.078, -7.7, 6.017], [-6.156, -1.536, 6.017], [-4.618, -4.618, 7.038], [-1.539, -4.618, 7.037], [-7.694, -10.775, 7.058], [-4.615, -10.775, 7.059], [-1.537, -1.548, 7.123], [-4.618, -7.687, 7.122], [-7.695, -7.686, 7.121], [-4.617, -1.548, 7.122], [-4.618, -6.131, 8.162], [-1.538, -6.13, 8.161], [-1.538, -3.105, 8.163], [-4.618, -3.104, 8.163], [-4.613, -12.292, 8.187], [-7.692, -9.258, 8.185], [-7.692, -12.292, 8.185], [-4.614, -9.258, 8.187], [-6.156, -3.403, 9.225], [-3.078, -3.388, 9.238], [-6.157, -5.842, 9.227], [-3.078, -5.847, 9.236], [-6.154, -9.442, 9.263], [-3.074, -9.43, 9.259], [-3.074, -12.102, 9.259], [-6.153, -12.123, 9.263], [-6.148, -1.733, 11.365], [-6.174, -7.492, 11.383], [-3.095, -7.48, 11.416], [-3.064, -1.744, 11.412], [-3.13, -10.744, 11.806], [-6.205, -10.786, 11.816], [-2.778, -6.417, 14.721], [-2.93, -2.783, 14.781], [-5.982, -1.172, 14.608], [-5.958, -8.12, 14.655], [-5.894, -4.709, 14.694], [-5.937, -11.694, 15.123], [-2.88, -9.896, 15.07], [-4.925, -6.334, 17.456], [-1.754, -4.703, 17.517], [-4.941, -2.802, 17.529], [-5.03, -9.9, 17.692], [-8.017, -8.11, 17.662], [-1.831, -1.321, 17.642], [-8.145, -11.543, 17.756]]}}, {"contact_face": "(111)", "contact_strains_percent": [4.6, 0.6], "area_angstrom2": 56.9, "formula": "C54Pb23Si60", "electron_barrier_eV": 0.66, "hole_barrier_eV": 1.57, "interface_energy_J_per_m2": 1.85, "rough_electron_barriers_at_the_semiconductors_upper_and_lower_faces_from_the_field_in_its_middle_eV": [0.52, 0.79], "k_mesh": [6, 4, 1], "largest_force_eV_per_angstrom": 0.081, "relaxation_settled": true, "thickest_mixed_layer_angstrom": 0.0, "contact_atoms": 23, "contact_atoms_over_3.6_angstrom_from_the_semiconductors": 15, "structure_from_the_learned_potential": {"lattice_angstrom": [[-6.157, 0.0, 0.0], [-3.079, -9.236, 0.0], [-2.45, -2.936, 35.607]], "species": ["Pb", "Pb", "Pb", "Pb", "Pb", "Pb", "Pb", "Pb", "Si", "Si", "Si", "Si", "Si", "Si", "C", "C", "C", "C", "C", "C", "Si", "Si", "Si", "Si", "Si", "Si", "C", "C", "C", "C", "C", "C", "Si", "Si", "Si", "Si", "Si", "Si", "C", "C", "C", "C", "C", "C", "Si", "Si", "Si", "Si", "Si", "Si", "C", "C", "C", "C", "C", "C", "Si", "Si", "Si", "Si", "Si", "Si", "C", "C", "C", "C", "C", "C", "Si", "Si", "Si", "Si", "Si", "Si", "C", "C", "C", "C", "C", "C", "Si", "Si", "Si", "Si", "Si", "Si", "C", "C", "C", "C", "C", "C", "Si", "Si", "Si", "Si", "Si", "Si", "C", "C", "C", "C", "C", "C", "Si", "Si", "Si", "Si", "Si", "Si", "C", "C", "C", "C", "C", "C", "Si", "Si", "Si", "Si", "Si", "Si", "Pb", "Pb", "Pb", "Pb", "Pb", "Pb", "Pb", "Pb", "Pb", "Pb", "Pb", "Pb", "Pb", "Pb", "Pb"], "cartesian_positions_angstrom": [[-4.886, -7.984, -15.285], [-1.61, -2.385, -15.245], [-4.687, -0.71, -15.226], [-4.49, -4.337, -15.3], [-7.801, -6.175, -14.93], [-3.082, -7.665, -12.419], [-6.157, -4.683, -12.432], [-6.166, -1.557, -12.323], [-7.389, -7.687, -10.322], [-4.305, -4.628, -10.325], [-1.851, -4.618, -10.325], [-4.936, -7.678, -10.325], [-1.863, -1.529, -10.32], [-4.303, -1.54, -10.318], [-4.642, -9.222, -9.266], [-1.563, -3.073, -9.265], [-4.595, -3.082, -9.266], [-7.674, -9.231, -9.263], [-4.618, -6.154, -9.254], [-7.697, -6.152, -9.256], [-6.157, -3.072, -8.215], [-6.158, 0.0, -8.215], [-6.157, -6.118, -8.168], [-3.079, -6.188, -8.168], [-3.079, -3.084, -8.135], [-6.158, -9.223, -8.134], [-6.158, -1.536, -7.112], [-3.079, -7.715, -7.088], [-6.159, -4.592, -7.086], [-6.159, -7.671, -7.077], [-3.079, -4.636, -7.077], [-3.079, -1.536, -7.065], [-4.627, -1.538, -5.992], [-1.53, -1.537, -5.993], [-4.621, -4.616, -5.989], [-7.7, -7.695, -5.988], [-7.695, -4.615, -5.988], [-4.617, -7.695, -5.99], [-1.538, -3.075, -4.901], [-1.538, 0.001, -4.902], [-4.62, -3.077, -4.901], [-4.62, 0.0, -4.901], [-7.697, -6.155, -4.901], [-4.618, -6.156, -4.901], [-6.157, -6.157, -3.81], [-6.157, -3.079, -3.81], [-3.079, -6.157, -3.81], [-3.079, -3.079, -3.81], [-3.079, 0.0, -3.81], [0.0, 0.0, -3.81], [-6.157, -4.618, -2.721], [-6.157, -1.539, -2.721], [-3.079, -4.618, -2.721], [-3.079, -1.539, -2.721], [-6.157, -7.696, -2.721], [-3.079, -7.696, -2.721], [-4.618, -7.696, -1.633], [-4.618, -4.618, -1.633], [-7.696, -7.696, -1.633], [-1.539, -4.618, -1.633], [-1.539, -1.539, -1.633], [-4.618, -1.539, -1.633], [-4.618, -6.157, -0.544], [-4.618, -3.079, -0.544], [-7.696, -6.157, -0.544], [-1.539, -3.079, -0.544], [-1.539, 0.0, -0.544], [-4.618, 0.0, -0.544], [-3.079, -9.236, 0.544], [-3.079, -6.157, 0.544], [-6.157, -9.236, 0.544], [-6.157, -6.157, 0.544], [-6.157, -3.079, 0.544], [-3.079, -3.079, 0.544], [-3.079, -7.696, 1.633], [-3.079, -4.618, 1.633], [-6.157, -7.696, 1.633], [-6.157, -4.618, 1.633], [-6.157, -1.539, 1.633], [-3.079, -1.539, 1.633], [-4.618, -1.539, 2.721], [-7.696, -7.696, 2.721], [-1.539, -1.539, 2.721], [-4.618, -7.696, 2.721], [-4.618, -4.618, 2.721], [-1.539, -4.618, 2.721], [-7.696, -9.236, 3.81], [-7.696, -6.157, 3.81], [-4.618, -9.236, 3.81], [-4.618, -6.157, 3.81], [-4.618, -3.079, 3.81], [-1.539, -3.079, 3.81], [-3.078, -3.072, 4.899], [-6.157, -9.246, 4.899], [-6.157, -3.078, 4.899], [-3.078, -9.24, 4.899], [-3.078, -6.163, 4.897], [-6.157, -6.153, 4.897], [-3.078, -4.613, 5.971], [-6.157, -7.704, 5.97], [-6.156, -4.61, 5.998], [-3.078, -7.708, 5.996], [-6.157, -1.542, 5.995], [-3.078, -1.541, 6.019], [-1.56, -4.615, 7.069], [-4.595, -4.614, 7.07], [-7.673, -7.706, 7.069], [-4.64, -7.706, 7.069], [-1.519, -1.542, 7.107], [-4.637, -1.542, 7.107], [-7.696, -6.16, 8.126], [-4.619, -6.16, 8.127], [-7.697, -9.235, 8.195], [-1.54, -3.085, 8.192], [-4.619, -9.235, 8.194], [-4.619, -3.084, 8.193], [-3.079, -6.442, 9.172], [-6.158, -5.886, 9.181], [-6.158, -3.487, 9.203], [-3.08, -8.835, 9.21], [-3.08, -0.242, 9.272], [-3.079, -2.852, 9.274], [-3.079, -4.872, 11.48], [-6.161, -7.466, 11.487], [-3.091, -1.552, 11.975], [-3.095, -9.128, 11.927], [-6.158, -3.302, 11.94], [-2.894, -7.101, 14.669], [-5.972, -5.436, 14.737], [-6.021, -1.631, 14.952], [-6.065, -8.997, 15.031], [-2.89, -3.491, 14.993], [-2.022, -1.627, 17.733], [-8.179, -8.963, 17.656], [-4.948, -7.163, 17.544], [-1.926, -5.385, 17.609], [-5.051, -3.564, 17.555]]}, "structure_relaxed_in_r2scan": {"lattice_angstrom": [[-6.157, 0.0, 0.0], [-3.079, -9.236, 0.0], [-2.502, -2.965, 35.57]], "species": ["Pb", "Pb", "Pb", "Pb", "Pb", "Pb", "Pb", "Pb", "Si", "Si", "Si", "Si", "Si", "Si", "C", "C", "C", "C", "C", "C", "Si", "Si", "Si", "Si", "Si", "Si", "C", "C", "C", "C", "C", "C", "Si", "Si", "Si", "Si", "Si", "Si", "C", "C", "C", "C", "C", "C", "Si", "Si", "Si", "Si", "Si", "Si", "C", "C", "C", "C", "C", "C", "Si", "Si", "Si", "Si", "Si", "Si", "C", "C", "C", "C", "C", "C", "Si", "Si", "Si", "Si", "Si", "Si", "C", "C", "C", "C", "C", "C", "Si", "Si", "Si", "Si", "Si", "Si", "C", "C", "C", "C", "C", "C", "Si", "Si", "Si", "Si", "Si", "Si", "C", "C", "C", "C", "C", "C", "Si", "Si", "Si", "Si", "Si", "Si", "C", "C", "C", "C", "C", "C", "Si", "Si", "Si", "Si", "Si", "Si", "Pb", "Pb", "Pb", "Pb", "Pb", "Pb", "Pb", "Pb", "Pb", "Pb", "Pb", "Pb", "Pb", "Pb", "Pb"], "cartesian_positions_angstrom": [[-4.654, -8.193, -15.248], [-1.606, -2.388, -15.242], [-4.699, -0.683, -15.17], [-4.621, -4.23, -15.186], [-7.795, -6.09, -15.122], [-3.076, -7.635, -12.394], [-6.186, -4.677, -12.377], [-6.153, -1.545, -12.322], [-7.388, -7.692, -10.33], [-4.323, -4.634, -10.332], [-1.856, -4.628, -10.325], [-4.919, -7.679, -10.331], [-1.853, -1.534, -10.334], [-4.311, -1.545, -10.334], [-4.639, -9.229, -9.273], [-1.561, -3.079, -9.273], [-4.597, -3.085, -9.268], [-7.676, -9.236, -9.27], [-4.619, -6.158, -9.249], [-7.7, -6.161, -9.258], [-6.158, -3.075, -8.219], [-6.158, -0.004, -8.217], [-6.159, -6.12, -8.167], [-3.08, -6.197, -8.166], [-3.08, -3.087, -8.14], [-6.157, -9.227, -8.14], [-6.158, -1.54, -7.11], [-3.078, -7.721, -7.083], [-6.159, -4.595, -7.085], [-6.159, -7.678, -7.076], [-3.078, -4.638, -7.076], [-3.079, -1.539, -7.064], [-4.628, -1.539, -5.994], [-1.53, -1.539, -5.994], [-4.62, -4.618, -5.99], [-7.699, -7.698, -5.988], [-7.695, -4.617, -5.99], [-4.617, -7.698, -5.99], [-1.538, -3.077, -4.901], [-1.538, -0.001, -4.901], [-4.62, -3.078, -4.902], [-4.619, -0.002, -4.9], [-7.696, -6.157, -4.9], [-4.618, -6.158, -4.9], [-6.157, -6.157, -3.81], [-6.157, -3.079, -3.81], [-3.079, -6.157, -3.81], [-3.079, -3.079, -3.81], [-3.079, 0.0, -3.81], [0.0, 0.0, -3.81], [-6.157, -4.618, -2.721], [-6.157, -1.539, -2.721], [-3.079, -4.618, -2.721], [-3.079, -1.539, -2.721], [-6.157, -7.696, -2.721], [-3.079, -7.696, -2.721], [-4.618, -7.696, -1.633], [-4.618, -4.618, -1.633], [-7.696, -7.696, -1.633], [-1.539, -4.618, -1.633], [-1.539, -1.539, -1.633], [-4.618, -1.539, -1.633], [-4.618, -6.157, -0.544], [-4.618, -3.079, -0.544], [-7.696, -6.157, -0.544], [-1.539, -3.079, -0.544], [-1.539, 0.0, -0.544], [-4.618, 0.0, -0.544], [-3.079, -9.236, 0.544], [-3.079, -6.157, 0.544], [-6.157, -9.236, 0.544], [-6.157, -6.157, 0.544], [-6.157, -3.079, 0.544], [-3.079, -3.079, 0.544], [-3.079, -7.696, 1.633], [-3.079, -4.618, 1.633], [-6.157, -7.696, 1.633], [-6.157, -4.618, 1.633], [-6.157, -1.539, 1.633], [-3.079, -1.539, 1.633], [-4.618, -1.539, 2.721], [-7.696, -7.696, 2.721], [-1.539, -1.539, 2.721], [-4.618, -7.696, 2.721], [-4.618, -4.618, 2.721], [-1.539, -4.618, 2.721], [-7.696, -9.236, 3.81], [-7.696, -6.157, 3.81], [-4.618, -9.236, 3.81], [-4.618, -6.157, 3.81], [-4.618, -3.079, 3.81], [-1.539, -3.079, 3.81], [-3.078, -3.07, 4.902], [-6.157, -9.246, 4.902], [-6.158, -3.078, 4.901], [-3.079, -9.237, 4.901], [-3.078, -6.163, 4.901], [-6.157, -6.152, 4.9], [-3.078, -4.612, 5.974], [-6.158, -7.704, 5.974], [-6.158, -4.609, 5.998], [-3.08, -7.707, 6.0], [-6.159, -1.539, 5.992], [-3.079, -1.539, 6.022], [-1.56, -4.617, 7.076], [-4.597, -4.617, 7.073], [-7.676, -7.699, 7.076], [-4.64, -7.699, 7.076], [-1.516, -1.539, 7.109], [-4.643, -1.54, 7.105], [-7.694, -6.158, 8.136], [-4.617, -6.158, 8.13], [-7.702, -9.237, 8.193], [-1.536, -3.08, 8.193], [-4.618, -9.234, 8.197], [-4.619, -3.081, 8.188], [-3.08, -6.43, 9.192], [-6.152, -5.882, 9.192], [-6.153, -3.446, 9.235], [-3.079, -8.861, 9.238], [-3.084, -0.175, 9.268], [-3.081, -2.915, 9.262], [-3.139, -4.83, 11.474], [-6.189, -7.487, 11.471], [-3.186, -1.554, 11.789], [-3.154, -9.156, 11.954], [-6.319, -3.223, 11.943], [-2.869, -7.25, 14.759], [-5.893, -5.197, 14.682], [-5.894, -1.592, 14.882], [-5.976, -8.79, 14.885], [-2.873, -3.62, 14.922], [-2.054, -1.708, 17.613], [-8.027, -8.798, 17.66], [-4.979, -7.202, 17.553], [-1.921, -5.309, 17.597], [-5.092, -3.651, 17.522]]}}, {"contact_face": "(100)", "contact_strains_percent": [-2.6, -2.6], "area_angstrom2": 47.4, "formula": "C45Pb23Si50", "electron_barrier_eV": 0.52, "hole_barrier_eV": 1.71, "interface_energy_J_per_m2": 1.99, "k_mesh": [4, 4, 1], "largest_force_eV_per_angstrom": 0.089, "relaxation_settled": true, "thickest_mixed_layer_angstrom": 0.0, "contact_atoms": 23, "contact_atoms_over_3.6_angstrom_from_the_semiconductors": 16, "structure_from_the_learned_potential": {"lattice_angstrom": [[3.079, 6.157, 0.0], [-6.157, 3.079, 0.0], [-2.987, -0.56, 37.882]], "species": ["Pb", "Pb", "Pb", "Pb", "Pb", "Pb", "Pb", "Si", "Si", "Si", "Si", "Si", "C", "C", "C", "C", "C", "Si", "Si", "Si", "Si", "Si", "C", "C", "C", "C", "C", "Si", "Si", "Si", "Si", "Si", "C", "C", "C", "C", "C", "Si", "Si", "Si", "Si", "Si", "C", "C", "C", "C", "C", "Si", "Si", "Si", "Si", "Si", "C", "C", "C", "C", "C", "Si", "Si", "Si", "Si", "Si", "C", "C", "C", "C", "C", "Si", "Si", "Si", "Si", "Si", "C", "C", "C", "C", "C", "Si", "Si", "Si", "Si", "Si", "C", "C", "C", "C", "C", "Si", "Si", "Si", "Si", "Si", "C", "C", "C", "C", "C", "Si", "Si", "Si", "Si", "Si", "Pb", "Pb", "Pb", "Pb", "Pb", "Pb", "Pb", "Pb", "Pb", "Pb", "Pb", "Pb", "Pb", "Pb", "Pb", "Pb"], "cartesian_positions_angstrom": [[-0.754, 3.148, -15.417], [-2.32, 7.74, -15.496], [-3.804, 4.647, -15.512], [0.804, 6.169, -15.423], [-0.287, 7.877, -12.575], [0.282, 1.375, -12.59], [0.0, 4.627, -12.382], [-1.533, 1.545, -10.39], [-1.859, 4.621, -10.334], [1.854, 4.624, -10.331], [-4.314, 4.622, -10.295], [-1.852, 7.7, -10.296], [-1.551, 3.067, -9.284], [1.55, 6.18, -9.283], [-1.564, 6.153, -9.253], [-4.594, 6.17, -9.251], [-4.618, 3.082, -9.235], [0.004, 3.09, -8.205], [-0.005, 6.153, -8.207], [0.001, 0.036, -8.16], [-3.079, 3.05, -8.16], [-3.078, 6.161, -8.128], [-0.001, 4.622, -7.104], [0.002, 7.676, -7.084], [-0.002, 1.566, -7.083], [-3.077, 4.603, -7.074], [-3.08, 7.718, -7.074], [1.534, 4.624, -5.993], [-1.534, 4.615, -5.992], [-1.54, 1.541, -5.989], [-1.537, 7.697, -5.986], [-4.619, 4.621, -5.986], [-4.618, 3.08, -4.9], [1.538, 3.084, -4.903], [1.538, 6.159, -4.901], [-1.539, 3.079, -4.901], [-1.539, 6.156, -4.903], [0.0, 6.157, -3.81], [-3.079, 3.079, -3.81], [-3.079, 6.157, -3.81], [0.0, 0.0, -3.81], [0.0, 3.079, -3.81], [-3.079, 1.539, -2.721], [-3.079, 4.618, -2.721], [-3.079, 7.696, -2.721], [0.0, 1.539, -2.721], [0.0, 4.618, -2.721], [1.539, 4.618, -1.633], [-1.539, 1.539, -1.633], [-1.539, 4.618, -1.633], [-1.539, 7.696, -1.633], [-4.618, 4.618, -1.633], [1.539, 6.157, -0.544], [-1.539, 3.079, -0.544], [-1.539, 6.157, -0.544], [-4.618, 3.079, -0.544], [1.539, 3.079, -0.544], [-3.079, 6.157, 0.544], [0.0, 0.0, 0.544], [0.0, 3.079, 0.544], [0.0, 6.157, 0.544], [-3.079, 3.079, 0.544], [-3.079, 7.696, 1.633], [0.0, 1.539, 1.633], [0.0, 4.618, 1.633], [-3.079, 1.539, 1.633], [-3.079, 4.618, 1.633], [-1.539, 4.618, 2.721], [-1.539, 7.696, 2.721], [-4.618, 4.618, 2.721], [1.539, 4.618, 2.721], [-1.539, 1.539, 2.721], [-1.539, 6.157, 3.81], [-4.618, 3.079, 3.81], [1.539, 3.079, 3.81], [1.539, 6.157, 3.81], [-1.539, 3.079, 3.81], [-0.002, 3.071, 4.899], [0.001, 6.156, 4.896], [-3.078, 3.078, 4.897], [-3.078, 6.153, 4.896], [0.002, 0.003, 4.9], [-0.016, 4.611, 5.983], [-3.056, 1.54, 5.99], [-3.065, 7.696, 5.985], [-3.098, 4.613, 5.993], [-0.001, 1.538, 6.011], [1.534, 4.611, 7.045], [-1.507, 7.692, 7.065], [-1.564, 4.614, 7.071], [-4.624, 4.62, 7.108], [-1.532, 1.531, 7.113], [-1.537, 6.152, 8.138], [1.544, 6.133, 8.162], [1.53, 3.089, 8.168], [-4.599, 3.071, 8.184], [-1.556, 3.083, 8.198], [-3.07, 6.462, 9.201], [-3.072, 8.901, 9.214], [-0.005, 5.864, 9.216], [0.0, 3.364, 9.264], [-3.081, 3.091, 9.295], [-0.136, 1.337, 11.407], [-2.782, 4.945, 11.512], [-0.301, 7.527, 11.495], [0.942, 4.381, 12.092], [-4.576, 4.773, 14.485], [-2.997, 7.894, 14.708], [-1.368, 3.401, 14.643], [0.111, 6.495, 14.773], [-0.677, 8.715, 17.243], [2.439, 7.189, 17.16], [-2.235, 5.616, 17.126], [0.878, 4.114, 17.186], [0.124, 6.397, 19.876], [-2.985, 7.955, 19.893], [-1.444, 3.298, 19.93], [-4.492, 4.904, 19.948]]}, "structure_relaxed_in_r2scan": {"lattice_angstrom": [[3.079, 6.157, 0.0], [-6.157, 3.079, 0.0], [-3.058, -0.563, 37.803]], "species": ["Pb", "Pb", "Pb", "Pb", "Pb", "Pb", "Pb", "Si", "Si", "Si", "Si", "Si", "C", "C", "C", "C", "C", "Si", "Si", "Si", "Si", "Si", "C", "C", "C", "C", "C", "Si", "Si", "Si", "Si", "Si", "C", "C", "C", "C", "C", "Si", "Si", "Si", "Si", "Si", "C", "C", "C", "C", "C", "Si", "Si", "Si", "Si", "Si", "C", "C", "C", "C", "C", "Si", "Si", "Si", "Si", "Si", "C", "C", "C", "C", "C", "Si", "Si", "Si", "Si", "Si", "C", "C", "C", "C", "C", "Si", "Si", "Si", "Si", "Si", "C", "C", "C", "C", "C", "Si", "Si", "Si", "Si", "Si", "C", "C", "C", "C", "C", "Si", "Si", "Si", "Si", "Si", "Pb", "Pb", "Pb", "Pb", "Pb", "Pb", "Pb", "Pb", "Pb", "Pb", "Pb", "Pb", "Pb", "Pb", "Pb", "Pb"], "cartesian_positions_angstrom": [[-0.796, 3.151, -15.417], [-2.292, 7.732, -15.407], [-3.805, 4.66, -15.33], [0.869, 6.093, -15.347], [-0.265, 7.892, -12.602], [0.247, 1.376, -12.611], [-0.003, 4.615, -12.395], [-1.559, 1.543, -10.371], [-1.841, 4.623, -10.342], [1.837, 4.618, -10.344], [-4.311, 4.607, -10.311], [-1.85, 7.704, -10.306], [-1.549, 3.066, -9.279], [1.549, 6.175, -9.281], [-1.561, 6.155, -9.251], [-4.601, 6.159, -9.258], [-4.621, 3.078, -9.235], [0.007, 3.084, -8.202], [-0.009, 6.151, -8.201], [0.002, 0.035, -8.159], [-3.085, 3.048, -8.161], [-3.082, 6.157, -8.138], [-0.001, 4.617, -7.099], [-0.001, 7.678, -7.08], [-0.002, 1.56, -7.076], [-3.077, 4.602, -7.074], [-3.081, 7.713, -7.074], [1.535, 4.623, -5.995], [-1.536, 4.614, -5.995], [-1.542, 1.54, -5.99], [-1.54, 7.696, -5.988], [-4.618, 4.62, -5.987], [-4.618, 3.079, -4.898], [1.539, 3.083, -4.901], [1.538, 6.158, -4.899], [-1.538, 3.078, -4.899], [-1.54, 6.154, -4.902], [0.0, 6.157, -3.81], [-3.079, 3.079, -3.81], [-3.079, 6.157, -3.81], [0.0, 0.0, -3.81], [0.0, 3.079, -3.81], [-3.079, 1.539, -2.721], [-3.079, 4.618, -2.721], [-3.079, 7.696, -2.721], [0.0, 1.539, -2.721], [0.0, 4.618, -2.721], [1.539, 4.618, -1.633], [-1.539, 1.539, -1.633], [-1.539, 4.618, -1.633], [-1.539, 7.696, -1.633], [-4.618, 4.618, -1.633], [1.539, 6.157, -0.544], [-1.539, 3.079, -0.544], [-1.539, 6.157, -0.544], [-4.618, 3.079, -0.544], [1.539, 3.079, -0.544], [-3.079, 6.157, 0.544], [0.0, 0.0, 0.544], [0.0, 3.079, 0.544], [0.0, 6.157, 0.544], [-3.079, 3.079, 0.544], [-3.079, 7.696, 1.633], [0.0, 1.539, 1.633], [0.0, 4.618, 1.633], [-3.079, 1.539, 1.633], [-3.079, 4.618, 1.633], [-1.539, 4.618, 2.721], [-1.539, 7.696, 2.721], [-4.618, 4.618, 2.721], [1.539, 4.618, 2.721], [-1.539, 1.539, 2.721], [-1.539, 6.157, 3.81], [-4.618, 3.079, 3.81], [1.539, 3.079, 3.81], [1.539, 6.157, 3.81], [-1.539, 3.079, 3.81], [-0.004, 3.073, 4.903], [0.001, 6.156, 4.9], [-3.079, 3.079, 4.898], [-3.079, 6.158, 4.9], [0.0, 0.008, 4.903], [-0.018, 4.611, 5.985], [-3.058, 1.542, 5.986], [-3.07, 7.703, 5.984], [-3.102, 4.614, 5.987], [-0.004, 1.54, 6.01], [1.533, 4.616, 7.052], [-1.509, 7.699, 7.064], [-1.574, 4.617, 7.07], [-4.63, 4.626, 7.109], [-1.538, 1.535, 7.116], [-1.539, 6.157, 8.125], [1.537, 6.141, 8.164], [1.529, 3.089, 8.169], [-4.609, 3.076, 8.184], [-1.565, 3.085, 8.206], [-3.066, 6.465, 9.194], [-3.084, 8.908, 9.23], [-0.016, 5.866, 9.211], [0.002, 3.374, 9.258], [-3.101, 3.12, 9.294], [-0.11, 1.37, 11.442], [-2.75, 4.97, 11.524], [-0.319, 7.524, 11.496], [1.126, 4.431, 12.025], [-4.51, 4.887, 14.497], [-2.916, 8.005, 14.616], [-1.41, 3.343, 14.594], [0.136, 6.375, 14.671], [-0.651, 8.737, 17.114], [2.433, 7.164, 17.087], [-2.194, 5.641, 17.13], [0.875, 4.075, 17.129], [0.149, 6.376, 19.974], [-2.977, 7.918, 19.95], [-1.434, 3.301, 19.891], [-4.509, 4.877, 19.938]]}}, {"contact_face": "(111)", "contact_strains_percent": [5.5, -3.0], "area_angstrom2": 66.3, "formula": "C63Pb29Si70", "electron_barrier_eV": 0.5, "hole_barrier_eV": 1.72, "interface_energy_J_per_m2": 1.95, "k_mesh": [4, 4, 1], "largest_force_eV_per_angstrom": 0.082, "relaxation_settled": true, "thickest_mixed_layer_angstrom": 0.0, "contact_atoms": 29, "contact_atoms_over_3.6_angstrom_from_the_semiconductors": 18, "structure_from_the_learned_potential": {"lattice_angstrom": [[3.079, 6.157, 0.0], [-9.236, 3.079, 0.0], [1.858, -3.254, 36.299]], "species": ["Pb", "Pb", "Pb", "Pb", "Pb", "Pb", "Pb", "Pb", "Pb", "Pb", "Pb", "Pb", "Si", "Si", "Si", "Si", "Si", "Si", "Si", "C", "C", "C", "C", "C", "C", "C", "Si", "Si", "Si", "Si", "Si", "Si", "Si", "C", "C", "C", "C", "C", "C", "C", "Si", "Si", "Si", "Si", "Si", "Si", "Si", "C", "C", "C", "C", "C", "C", "C", "Si", "Si", "Si", "Si", "Si", "Si", "Si", "C", "C", "C", "C", "C", "C", "C", "Si", "Si", "Si", "Si", "Si", "Si", "Si", "C", "C", "C", "C", "C", "C", "C", "Si", "Si", "Si", "Si", "Si", "Si", "Si", "C", "C", "C", "C", "C", "C", "C", "Si", "Si", "Si", "Si", "Si", "Si", "Si", "C", "C", "C", "C", "C", "C", "C", "Si", "Si", "Si", "Si", "Si", "Si", "Si", "C", "C", "C", "C", "C", "C", "C", "Si", "Si", "Si", "Si", "Si", "Si", "Si", "C", "C", "C", "C", "C", "C", "C", "Si", "Si", "Si", "Si", "Si", "Si", "Si", "Pb", "Pb", "Pb", "Pb", "Pb", "Pb", "Pb", "Pb", "Pb", "Pb", "Pb", "Pb", "Pb", "Pb", "Pb", "Pb", "Pb"], "cartesian_positions_angstrom": [[-7.581, 4.598, -16.196], [-2.025, 1.622, -16.125], [-4.095, 4.657, -16.077], [-6.161, 7.734, -16.125], [-2.48, 7.714, -15.831], [-0.528, 4.723, -16.013], [-4.538, 7.673, -13.045], [1.41, 4.608, -13.039], [-0.198, 1.58, -13.103], [-6.189, 4.596, -12.655], [-2.703, 4.688, -12.631], [-3.417, 1.478, -12.593], [-4.54, 4.616, -10.373], [-7.953, 4.618, -10.356], [-1.316, 1.544, -10.347], [-4.215, 7.702, -10.309], [1.124, 4.627, -10.304], [-1.816, 7.696, -10.266], [-1.286, 4.635, -10.256], [-4.604, 6.152, -9.295], [1.515, 3.083, -9.287], [-7.699, 3.08, -9.284], [1.53, 6.157, -9.279], [-4.61, 3.107, -9.259], [-1.537, 3.067, -9.244], [-1.537, 6.17, -9.203], [-6.164, 6.167, -8.223], [-6.159, 9.211, -8.196], [-6.161, 3.112, -8.174], [-3.073, 3.079, -8.175], [0.006, 6.186, -8.151], [-0.001, 3.068, -8.144], [-3.08, 6.145, -8.149], [-6.16, 7.686, -7.101], [-6.16, 4.643, -7.097], [-3.086, 7.711, -7.092], [0.001, 1.518, -7.086], [0.005, 4.625, -7.078], [-3.081, 4.611, -7.074], [-3.077, 1.556, -7.069], [-4.623, 7.698, -5.996], [-7.696, 4.618, -5.993], [1.544, 4.615, -5.99], [-4.623, 4.623, -5.99], [-4.623, 1.547, -5.988], [-1.536, 1.538, -5.984], [-1.538, 4.619, -5.984], [-1.536, 3.078, -4.9], [-1.541, 6.162, -4.903], [-7.697, 6.156, -4.903], [1.541, 6.154, -4.901], [-4.622, 3.084, -4.902], [-4.619, 6.161, -4.904], [-7.696, 3.079, -4.906], [0.0, 0.0, -3.81], [0.0, 3.079, -3.81], [-6.157, 3.079, -3.81], [-6.157, 6.157, -3.81], [0.0, 6.157, -3.81], [-3.079, 3.079, -3.81], [-3.079, 6.157, -3.81], [0.0, 1.539, -2.721], [0.0, 4.618, -2.721], [-6.157, 4.618, -2.721], [-6.157, 7.696, -2.721], [-3.079, 1.539, -2.721], [-3.079, 4.618, -2.721], [-3.079, 7.696, -2.721], [-4.618, 7.696, -1.633], [-7.696, 4.618, -1.633], [-4.618, 1.539, -1.633], [-4.618, 4.618, -1.633], [1.539, 4.618, -1.633], [-1.539, 1.539, -1.633], [-1.539, 4.618, -1.633], [-7.696, 3.079, -0.544], [-7.696, 6.157, -0.544], [-4.618, 3.079, -0.544], [-4.618, 6.157, -0.544], [1.539, 6.157, -0.544], [-1.539, 3.079, -0.544], [-1.539, 6.157, -0.544], [-3.079, 6.157, 0.544], [-6.157, 3.079, 0.544], [0.0, 6.157, 0.544], [-3.079, 3.079, 0.544], [-6.157, 6.157, 0.544], [0.0, 0.0, 0.544], [0.0, 3.079, 0.544], [-3.079, 7.696, 1.633], [-6.157, 4.618, 1.633], [-3.079, 1.539, 1.633], [-3.079, 4.618, 1.633], [-6.157, 7.696, 1.633], [0.0, 1.539, 1.633], [0.0, 4.618, 1.633], [-1.539, 4.618, 2.721], [-4.618, 1.539, 2.721], [1.539, 4.618, 2.721], [-1.539, 1.539, 2.721], [-4.618, 4.618, 2.721], [-4.618, 7.696, 2.721], [-7.696, 4.618, 2.721], [-1.539, 6.157, 3.81], [-4.618, 3.079, 3.81], [1.539, 6.157, 3.81], [-1.539, 3.079, 3.81], [-4.618, 6.157, 3.81], [-7.696, 3.079, 3.81], [1.539, 3.079, 3.81], [0.001, 3.079, 4.897], [0.001, 6.154, 4.896], [-6.159, 6.148, 4.9], [0.001, -0.002, 4.896], [-3.076, 3.084, 4.9], [-3.08, 6.147, 4.896], [-6.157, 3.084, 4.899], [-3.084, 7.691, 5.97], [-3.06, 1.542, 5.982], [-6.176, 7.688, 5.984], [0.026, 1.541, 5.99], [-0.02, 4.614, 5.994], [-3.083, 4.617, 6.011], [-6.151, 4.618, 6.015], [-4.615, 1.538, 7.037], [-4.629, 7.682, 7.047], [-1.504, 1.543, 7.064], [1.513, 4.618, 7.072], [-7.687, 4.608, 7.111], [-1.548, 4.624, 7.108], [-4.615, 4.61, 7.122], [1.542, 6.161, 8.137], [-1.544, 6.177, 8.162], [-7.695, 3.049, 8.16], [-4.612, 3.052, 8.168], [-4.62, 6.162, 8.185], [-1.524, 3.074, 8.187], [1.523, 3.082, 8.198], [0.009, 6.482, 9.192], [-6.153, 2.738, 9.204], [-6.167, 8.961, 9.215], [-6.159, 6.435, 9.25], [-3.076, 2.76, 9.239], [-3.073, 6.458, 9.248], [-0.005, 3.109, 9.289], [-3.085, 4.584, 11.35], [-6.335, 4.349, 11.39], [0.164, 4.986, 11.48], [-0.291, 1.439, 11.499], [-5.787, 7.482, 12.004], [-5.737, 3.41, 14.54], [-2.214, 3.505, 14.405], [-4.048, 6.421, 14.754], [-0.56, 6.523, 14.595], [-7.785, 6.522, 14.695], [-9.346, 3.519, 14.818], [-0.439, 2.432, 17.513], [1.104, 5.48, 17.461], [-2.358, 5.379, 17.441], [-6.07, 5.445, 17.412], [-3.963, 2.368, 17.372], [-4.481, 8.52, 17.457]]}, "structure_relaxed_in_r2scan": {"lattice_angstrom": [[3.079, 6.157, 0.0], [-9.236, 3.079, 0.0], [1.731, -3.244, 36.219]], "species": ["Pb", "Pb", "Pb", "Pb", "Pb", "Pb", "Pb", "Pb", "Pb", "Pb", "Pb", "Pb", "Si", "Si", "Si", "Si", "Si", "Si", "Si", "C", "C", "C", "C", "C", "C", "C", "Si", "Si", "Si", "Si", "Si", "Si", "Si", "C", "C", "C", "C", "C", "C", "C", "Si", "Si", "Si", "Si", "Si", "Si", "Si", "C", "C", "C", "C", "C", "C", "C", "Si", "Si", "Si", "Si", "Si", "Si", "Si", "C", "C", "C", "C", "C", "C", "C", "Si", "Si", "Si", "Si", "Si", "Si", "Si", "C", "C", "C", "C", "C", "C", "C", "Si", "Si", "Si", "Si", "Si", "Si", "Si", "C", "C", "C", "C", "C", "C", "C", "Si", "Si", "Si", "Si", "Si", "Si", "Si", "C", "C", "C", "C", "C", "C", "C", "Si", "Si", "Si", "Si", "Si", "Si", "Si", "C", "C", "C", "C", "C", "C", "C", "Si", "Si", "Si", "Si", "Si", "Si", "Si", "C", "C", "C", "C", "C", "C", "C", "Si", "Si", "Si", "Si", "Si", "Si", "Si", "Pb", "Pb", "Pb", "Pb", "Pb", "Pb", "Pb", "Pb", "Pb", "Pb", "Pb", "Pb", "Pb", "Pb", "Pb", "Pb", "Pb"], "cartesian_positions_angstrom": [[-7.563, 4.576, -16.202], [-2.041, 1.71, -16.146], [-4.029, 4.654, -16.083], [-6.178, 7.746, -16.137], [-2.529, 7.744, -15.917], [-0.501, 4.801, -16.06], [-4.484, 7.636, -13.046], [1.433, 4.526, -13.05], [-0.144, 1.477, -12.973], [-6.159, 4.597, -12.637], [-2.619, 4.641, -12.629], [-3.41, 1.532, -12.54], [-4.517, 4.605, -10.374], [-7.923, 4.612, -10.342], [-1.369, 1.545, -10.334], [-4.243, 7.696, -10.317], [1.161, 4.621, -10.316], [-1.836, 7.688, -10.261], [-1.265, 4.64, -10.245], [-4.604, 6.141, -9.291], [1.513, 3.075, -9.275], [-7.703, 3.075, -9.274], [1.53, 6.156, -9.267], [-4.611, 3.102, -9.252], [-1.538, 3.071, -9.233], [-1.54, 6.166, -9.188], [-6.162, 6.158, -8.218], [-6.162, 9.203, -8.189], [-6.162, 3.111, -8.17], [-3.076, 3.076, -8.169], [0.002, 6.186, -8.147], [-0.003, 3.068, -8.139], [-3.081, 6.14, -8.145], [-6.16, 7.68, -7.094], [-6.161, 4.638, -7.088], [-3.087, 7.707, -7.088], [-0.001, 1.515, -7.081], [0.004, 4.624, -7.071], [-3.081, 4.609, -7.066], [-3.077, 1.554, -7.061], [-4.622, 7.697, -5.995], [-7.698, 4.616, -5.992], [1.542, 4.613, -5.989], [-4.623, 4.621, -5.988], [-4.624, 1.545, -5.987], [-1.536, 1.537, -5.983], [-1.538, 4.619, -5.983], [-1.536, 3.078, -4.897], [-1.541, 6.16, -4.899], [-7.697, 6.154, -4.9], [1.541, 6.154, -4.899], [-4.623, 3.082, -4.898], [-4.618, 6.159, -4.901], [-7.697, 3.077, -4.902], [0.0, 0.0, -3.81], [0.0, 3.079, -3.81], [-6.157, 3.079, -3.81], [-6.157, 6.157, -3.81], [0.0, 6.157, -3.81], [-3.079, 3.079, -3.81], [-3.079, 6.157, -3.81], [0.0, 1.539, -2.721], [0.0, 4.618, -2.721], [-6.157, 4.618, -2.721], [-6.157, 7.696, -2.721], [-3.079, 1.539, -2.721], [-3.079, 4.618, -2.721], [-3.079, 7.696, -2.721], [-4.618, 7.696, -1.633], [-7.696, 4.618, -1.633], [-4.618, 1.539, -1.633], [-4.618, 4.618, -1.633], [1.539, 4.618, -1.633], [-1.539, 1.539, -1.633], [-1.539, 4.618, -1.633], [-7.696, 3.079, -0.544], [-7.696, 6.157, -0.544], [-4.618, 3.079, -0.544], [-4.618, 6.157, -0.544], [1.539, 6.157, -0.544], [-1.539, 3.079, -0.544], [-1.539, 6.157, -0.544], [-3.079, 6.157, 0.544], [-6.157, 3.079, 0.544], [0.0, 6.157, 0.544], [-3.079, 3.079, 0.544], [-6.157, 6.157, 0.544], [0.0, 0.0, 0.544], [0.0, 3.079, 0.544], [-3.079, 7.696, 1.633], [-6.157, 4.618, 1.633], [-3.079, 1.539, 1.633], [-3.079, 4.618, 1.633], [-6.157, 7.696, 1.633], [0.0, 1.539, 1.633], [0.0, 4.618, 1.633], [-1.539, 4.618, 2.721], [-4.618, 1.539, 2.721], [1.539, 4.618, 2.721], [-1.539, 1.539, 2.721], [-4.618, 4.618, 2.721], [-4.618, 7.696, 2.721], [-7.696, 4.618, 2.721], [-1.539, 6.157, 3.81], [-4.618, 3.079, 3.81], [1.539, 6.157, 3.81], [-1.539, 3.079, 3.81], [-4.618, 6.157, 3.81], [-7.696, 3.079, 3.81], [1.539, 3.079, 3.81], [-0.0, 3.079, 4.896], [-0.001, 6.158, 4.897], [-6.161, 6.148, 4.902], [0.0, -0.001, 4.897], [-3.077, 3.084, 4.902], [-3.081, 6.149, 4.898], [-6.158, 3.084, 4.9], [-3.082, 7.693, 5.968], [-3.063, 1.543, 5.983], [-6.178, 7.689, 5.982], [0.022, 1.542, 5.987], [-0.026, 4.616, 5.986], [-3.088, 4.618, 6.008], [-6.154, 4.617, 6.011], [-4.617, 1.54, 7.047], [-4.626, 7.685, 7.045], [-1.506, 1.545, 7.064], [1.502, 4.622, 7.062], [-7.69, 4.607, 7.108], [-1.556, 4.629, 7.105], [-4.622, 4.61, 7.123], [1.537, 6.159, 8.13], [-1.539, 6.176, 8.163], [-7.697, 3.051, 8.157], [-4.626, 3.054, 8.166], [-4.618, 6.165, 8.174], [-1.534, 3.079, 8.182], [1.513, 3.085, 8.195], [0.015, 6.477, 9.21], [-6.164, 2.75, 9.234], [-6.169, 8.955, 9.196], [-6.156, 6.443, 9.23], [-3.091, 2.786, 9.25], [-3.073, 6.438, 9.255], [-0.021, 3.14, 9.275], [-3.118, 4.598, 11.37], [-6.374, 4.442, 11.39], [0.18, 4.971, 11.531], [-0.424, 1.412, 11.476], [-5.569, 7.626, 11.998], [-5.522, 3.353, 14.538], [-2.062, 3.514, 14.425], [-3.975, 6.461, 14.746], [-0.539, 6.639, 14.536], [-7.595, 6.485, 14.683], [-9.13, 3.434, 14.808], [-0.467, 2.542, 17.354], [1.153, 5.589, 17.306], [-2.358, 5.371, 17.432], [-6.109, 5.502, 17.411], [-4.01, 2.35, 17.387], [-4.469, 8.534, 17.493]]}}], "notes_on_the_results": {"notes": ["the search could add or remove atoms at the chemical potentials given, as if from a reservoir, and the interface energy includes what that gained; had the two crystals been their only source, with pure elements left over, the same cells would give 2.20 J/m², or less if those elements reacted in turn"]}, "run_times": ["structure search with the learned potential PET-MAD, 5 runs (118 to 184 atoms): 452 to 723 s each on 16 vCPUs (AMD EPYC, Intel Xeon).", "r²SCAN relaxation in our DFT code, 4 runs (118 to 184 atoms): 58 to 177 s each on 16 vCPUs (AMD EPYC, Intel Xeon).", "r²SCAN single point in our DFT code (184 atoms): 306 s on 16 vCPUs (AMD EPYC).", "r²SCAN single point in our DFT code, 3 runs (118 to 162 atoms): 101 to 171 s each on 16 vCPUs (AMD EPYC, Intel Xeon)."]}